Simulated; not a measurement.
{"formula": "In2SnO5", "space_group": "Cmcm", "property": "Mössbauer parameters", "of": {"nucleus": "119Sn"}, "method": {"name": "r²SCAN", "program": "dft", "known_error": "In our tests its isomer shifts missed 27 measured ones by 0.12 mm/s on average, and its splittings were typically a quarter off, and too large for tin(II)."}, "notes": ["The parameters are for atoms at rest. Velocities are for the γ ray of 23.87 keV. The splitting has the sign of eQVzz, for the excited level's tabulated quadrupole moment Q of −132 mb (Stone, IAEA, INDC(NDS)-0833, 2021).", "The isomer shift is against CaSnO₃ or SnO₂, from the density at the nucleus by a straight line that is fitted to the measured shifts of 27 sites. How well it ranks similar crystals hasn't been tested.", "Spin–orbit coupling is left out, which can move the gradients at and beside Sn and In. In our tests it moved some heavy elements' by next to nothing, and Bi's in Bi₂Se₃ by over half.", "The remaining notes are on the crystal's structure and ground state.", "The gap of an oxide of Zn, Cd, In or tetravalent Sn in r²SCAN is often half the real one."], "values": {"sites": {"Sn": {"isomer_shift_mm_per_s": 0.16, "quadrupole_splitting_mm_per_s": -0.87, "Vzz_1e21_V_per_m2": 10.1, "asymmetry": 0.44, "Vzz_axis": "along a"}}}, "structure": {"cell": {"a": 4.019, "b": 10.726, "c": 10.5}, "sites": [["Sn", "4c", 0, 0.182, 0.25], ["In", "8f", 0, 0.1379, 0.5668], ["O", "4c", 0, 0.7451, 0.25], ["O", "8f", 0, 0.0503, 0.1158], ["O", "8f", 0, 0.2995, 0.0866]], "relaxed_in": "r²SCAN", "starting_structure": "a guess, made by putting other elements into a known structure and scaling its cell"}, "ground_state": {"method": "r²SCAN", "program": "dft", "energy_above_hull_meV_per_atom": 58, "magnetic_order": "none"}, "notes_on_the_results": {"notes": ["By Löwdin's projections, Sn's valence shell holds 0.81 s and 1.43 p electrons, of which the p orbital along the axis of Vzz holds 0.48 electrons, and the two across it 0.47 each on average. These counts move charge from anions to cations, so they compare only between sites with like neighbours, and to about 0.03 electron. In our tests an imbalance of under 0.2 electron followed the gradient poorly. In a few test crystals an s electron was worth about +3.6 mm/s of shift, and a p electron −0.4."]}, "run_times": {"this_property": ["r²SCAN single point with electric field gradients (16 atoms, 180 k-points): 11 s on 4 vCPUs (AMD EPYC).", "r²SCAN single point (16 atoms, 180 k-points): 18 s on 4 vCPUs (AMD EPYC).", "Together these used 1.9 vCPU-minutes."]}}